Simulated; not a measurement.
{"formula": "Y2Ti2O7", "space_group": "C2/m", "property": "surface energy and band edges", "of": {"face": "(0 1 0)", "termination": "Y, with 2 O at 0.26 Å beneath it as cut"}, "method": {"name": "r²SCAN on a slab, with HSE06 for the band edges that are marked so", "program": "dft", "known_error": "In our tests on ten faces, ionisation energies were on average 0.4 eV off in HSE06 and 0.8 in r²SCAN, and up to 1.1 and 1.7 too low (MgO), and seven faces' affinities 0.3 and 0.4 eV off on average, and up to 0.9 and 1.2; the surface energy is untested."}, "notes": ["The band edges are the crystal's own, and leave out the face's states in the gap.", "The cut breaks 11.5 Y–O (2.22 Å) bonds per nm², for the two new faces together.", "The slab is bare and stoichiometric. A learned potential (PET-OMat) chose its cut and starting positions, from which r²SCAN relaxed it, with its middle held. A reconstruction may have been missed.", "The remaining notes are on the crystal's structure and ground state.", "In a wide-gap oxide of Ti, V, Nb, Ta, Mo or W, the gap in r²SCAN is typically 0 to 15% below the measured edge of absorption, by our tests."], "caution": "The crystal's structure or ground state is in some doubt; see the notes after the results.", "values": {"surface_energy_J_per_m2": 1.35, "ionisation_energy_eV": 5.88, "electron_affinity_eV": 1.49, "ionisation_energy_hse06_eV": 6.62, "electron_affinity_hse06_eV": 0.96, "gap_at_face_eV": 4.14, "filled_surface_states_above_valence_top_eV": 0.25, "tensile_surface_stress_averaged_over_directions_N_per_m": -0.1, "outer_atoms_move_out_from_slab_middle_A": {"Y": -0.24}}, "structure": {"cell": {"a": 6.768, "b": 9.361, "c": 5.218, "beta": 101.17}, "sites": [["Y", "4g", 0, 0.3098, 0], ["Ti", "4i", 0.2449, 0, 0.4027], ["O", "2c", 0, 0, 0.5], ["O", "4i", 0.4219, 0, 0.7226], ["O", "8j", 0.2337, 0.1626, 0.2082]], "relaxed_in": "r²SCAN", "starting_structure": "a calculated one from the Alexandria database", "slab": {"atoms": 55, "thickness_A": 23.4, "surface_cell": {"a": 5.22, "b": 6.77, "gamma": 78.8}}}, "ground_state": {"method": "r²SCAN", "program": "dft", "energy_above_hull_meV_per_atom": 43, "magnetic_order": "none"}, "notes_on_the_results": {"notes": ["The remaining notes are on the crystal's structure and ground state.", "The crystal lies 43 meV per atom above another structure of this formula, one built by analogy with a form of Nd₂Ti₂O₇, in space group P2_1.", "Another structure of this formula, a measured one (COD 4030878) in space group Fd-3m, lies 34 meV per atom below the crystal."]}, "run_times": {"this_property": ["The learned potential PET-OMat, first guess at the structure, which DFT may not use (11 atoms): 9 s on 4 vCPUs (Intel Xeon).", "The learned potential PET-OMat, screening and relaxations of candidate slabs, 3 runs (at most 128 atoms): from 59 s (1 face) to 11 min (14 faces) on 16 vCPUs (AMD EPYC), summing to 13 min.", "r²SCAN relaxation in a fixed cell, 6 runs (cell with vacuum): from 8 s (22 atoms, 12 k-points, 4 steps) to 25 s (55 atoms, 6 k-points, 7 steps) on 16 vCPUs (AMD EPYC), summing to 1.7 min.", "r²SCAN single point, 4 runs (cell with vacuum): from 10 s (33 atoms, 12 k-points) to 22 s (55 atoms, 12 k-points) on 16 vCPUs (AMD EPYC), summing to 64 s.", "r²SCAN single point, 8 runs: from 8 s (11 atoms, 72 k-points) to 23 s (22 atoms, 16 k-points, cell with vacuum) on 4 vCPUs (AMD EPYC), summing to 2.1 min.", "r²SCAN single point with band energies, 3 runs (cell with vacuum): from 29 s (33 atoms, 16 k-points, bands at 38 k-points) to 48 s (55 atoms, 12 k-points, bands at 29 k-points) on 16 vCPUs (AMD EPYC), summing to 1.8 min.", "r²SCAN single point with band energies, 2 runs (11 atoms, bands at 1 k-point): 5 s (36 k-points) and 5 s (48 k-points) on 4 vCPUs.", "HSE06 single point with band energies (11 atoms, 36 k-points, bands at 7 k-points): 12 s on 16 vCPUs (AMD EPYC).", "HSE06 single point, 3 runs (cell with vacuum): from 20 s (22 atoms, 9 k-points) to 35 s (33 atoms, 6 k-points) on 16 vCPUs (AMD EPYC), summing to 76 s.", "Together these used 5.2 vCPU-hours.", "These runs were for 3 cuts of its faces together."]}}